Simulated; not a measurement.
{"formula": "CaNp(PO4)2", "space_group": "C2", "property": "electric field gradients and quadrupole couplings", "method": {"name": "r²SCAN+U (U = 1 eV on Np)", "program": "dft", "known_error": "In our tests on 74 crystals, none a known magnet or with a U, 83 quadrupole couplings lay typically 10% from the measured ones, but small ones can be far off, and in four salts with nearly degenerate d orbitals Fe's Mössbauer splittings were mostly 1.6 to 3 times too large."}, "notes": ["The gradients are for atoms at rest. Vzz is the tensor's principal value of largest size. A coupling is the size of eQVzz/h, for the isotope's tabulated quadrupole moment Q (Stone, IAEA, INDC(NDS)-0833, 2021). A site's number counts its element's sites in the structure's order.", "Spin–orbit coupling is left out, which can move the gradients at and beside Np. In our tests it moved some heavy elements' by next to nothing, and Bi's in Bi₂Se₃ by over half.", "The gradients are those of the magnetic state, whose order, uneven filling of the orbitals or slight distortion can give a site a gradient or an asymmetry that the structure's symmetry forbids. Where it makes a site's atoms differ, the largest is given. An NQR line leaves out the hyperfine field of that order, which would split it.", "The remaining notes are on the crystal's structure and ground state.", "The ground state's moments on neptunium are the spins alone, without the orbital moments that spin–orbit coupling brings. The real moments on neptunium, and their order, may be quite different, or they may vanish.", "r²SCAN+U can choose the wrong magnetic order, or give one to a crystal that really has none."], "caution": "The crystal's structure or ground state is in some doubt; see the notes after the results.", "values": {"sites": {"Ca": {"Vzz_1e21_V_per_m2": -3.67, "asymmetry": 0.29, "isotope": "43Ca", "quadrupole_coupling_size_MHz": 3.62, "highest_NQR_line_MHz": 0.77}, "Np": {"Vzz_1e21_V_per_m2": null}, "P": {"Vzz_1e21_V_per_m2": -3.01, "asymmetry": 0.69}, "O1": {"Vzz_1e21_V_per_m2": 7.3, "asymmetry": 0.4, "Vzz_axis": "towards a neighbouring P", "isotope": "17O", "quadrupole_coupling_size_MHz": 4.52, "highest_NQR_line_MHz": 1.32}, "O2": {"Vzz_1e21_V_per_m2": 8.36, "asymmetry": 0.33, "Vzz_axis": "towards a neighbouring P", "isotope": "17O", "quadrupole_coupling_size_MHz": 5.18, "highest_NQR_line_MHz": 1.52}, "O3": {"Vzz_1e21_V_per_m2": 7.66, "asymmetry": 0.27, "Vzz_axis": "towards a neighbouring P", "isotope": "17O", "quadrupole_coupling_size_MHz": 4.74, "highest_NQR_line_MHz": 1.4}, "O4": {"Vzz_1e21_V_per_m2": 7.67, "asymmetry": 0.61, "Vzz_axis": "towards a neighbouring P", "isotope": "17O", "quadrupole_coupling_size_MHz": 4.75, "highest_NQR_line_MHz": 1.34}}}, "structure": {"cell": {"a": 7.603, "b": 5.118, "c": 7.871, "beta": 90.07}, "sites": [["Ca", "2a", 0, 0, 0], ["Np", "2b", 0, 0.981, 0.5], ["P", "4c", 0.1161, 0.4339, 0.7477], ["O", "4c", 0.0421, 0.2431, 0.2646], ["O", "4c", 0.0564, 0.7218, 0.7329], ["O", "4c", 0.211, 0.3778, 0.9114], ["O", "4c", 0.2189, 0.3632, 0.5817]], "relaxed_in": "r²SCAN+U (U = 1 eV on Np)", "starting_structure": "a calculated one from the Open Quantum Materials Database"}, "ground_state": {"method": "r²SCAN+U", "program": "dft", "energy_above_hull_meV_per_atom": 36, "magnetic_order": "ferromagnetic", "kind_of_order_is_decided_in_this_method": false}, "notes_on_the_results": {"notes": ["In 10²¹ V/m², Vzz comes out as −53.4 (asymmetry 0.23) at Np. That isn't given as a value, since the f shell may be partly filled, and this calculation can't be relied on for which of its orbitals are filled.", "By Löwdin's projections, O2's p orbital along the axis of Vzz holds 1.53 electrons, and the two across it 1.75 each on average; O3's p orbital along the axis of Vzz holds 1.57 electrons, and the two across it 1.76 each on average; O4's p orbital along the axis of Vzz holds 1.55 electrons, and the two across it 1.74 each on average. These counts move charge from anions to cations, so they compare only between sites with like neighbours, and to about 0.03 electron. In our tests such counts followed large changes of a gradient, but not always those of about 10%.", "The remaining notes are on the crystal's structure and ground state.", "The crystal lies 36 meV per atom above another structure of this formula, one from the Materials Project in space group P-1.", "The magnetic order is undecided, since the lowest states are too close to rank with confidence.", "The electrons with a U may settle in several states, and this is the lowest that a search found in this cell."]}, "run_times": {"this_property": ["r²SCAN+U single point with electric field gradients (12 atoms, 256 k-points, spin-polarised): 24 s on 16 vCPUs (AMD EPYC).", "r²SCAN+U single point (12 atoms, 256 k-points, spin-polarised): 25 s on 16 vCPUs (AMD EPYC).", "Together these used 13 vCPU-minutes."]}}